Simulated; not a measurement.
{"formula": "Cu2MgSiTe4", "space_group": "I-42m", "property": "point defect", "of": {"defect": "Zn on Cu's site"}, "method": {"name": "HSE06 supercell at one k-point, with the atoms held where r²SCAN+rVV10 left them after a search in PBEsol, and corrected for its size", "program": "VASP 6.6.1, with our DFT code for the band gap and the permittivities, and pydefect 0.10.1 for the correction", "known_error": "Twenty donors' levels were 0.13 eV from measured ones on average, but the eight deeper than 0.1 eV were 0.3 off and the worst 1.2."}, "notes": ["Charges from +1 to −1 were calculated, in a supercell of 48 atoms whose images lie 11.3 Å apart. There, at one mean-value k-point, away from Γ, VASP relaxed eight defect structures with PBEsol, and then, with r²SCAN+rVV10, the best at each charge that the defect held. A relaxation stops, often at its first step in the second functional, once it is predicted to gain under 4 meV more in the first or 8 meV in the second, and that gain is counted. One that runs out of steps may have up to 50 meV left. The size correction (after Kumagai and Oba) uses a static permittivity of 10.5 to 11.1 by axis.", "Only the nearest neighbours are listed, so longer bonds may be left out.", "A shallow level's depth isn't the hybrid's own, since the model takes its mass and permittivity from the study in r²SCAN.", "The remaining notes are on the crystal's structure and ground state.", "r²SCAN+rVV10 puts Cu's and Ag's filled d levels too high, so such a compound's gap is typically 0.6 to 1.1 eV too narrow, and can close.", "With spin–orbit coupling a gap in r²SCAN+rVV10 is usually too narrow, so it needn't be nearer the real one than the gap without."], "caution": "Some of these results are doubtful; see the notes after them.", "structure": {"cell": {"a": 6.11, "c": 11.741}, "sites": [["Cu", "4d", 0, 0.5, 0.25], ["Mg", "2a", 0, 0, 0], ["Si", "2b", 0, 0, 0.5], ["Te", "8i", 0.232, 0.232, 0.3667]], "relaxed_in": "r²SCAN+rVV10", "starting_structure": "a calculated one, made by putting other elements into a structure from the Materials Project or the Crystallography Open Database and relaxing it with the learned potential PET-OMat"}, "values": {"host_band_gap_eV": 1.56, "stable_charges": [1, 0], "further_charges_may_be_stable": true, "transition_levels": [{"charges": "+1/0", "above_valence_band_eV": 1.52, "below_conduction_band_eV": 0.04, "kind": "shallow donor"}]}, "ground_state": {"method": "r²SCAN+rVV10", "program": "our DFT code", "energy_above_hull_meV_per_atom": 25, "magnetic_order": "none"}, "notes_on_the_results": {"notes": ["VASP then ran HSE06 on three of the defect's structures and on the perfect cell, with the atoms held. Those are the states that were stable in r²SCAN or might become so, and the hybrid hasn't tested any other charge. The valence-band top is the perfect cell's highest level, moved by r²SCAN's step from its k-point to the true top, and the gap of 1.6 eV is HSE06's by our DFT code. These values leave out spin–orbit coupling, which narrows the ground state's gap by 0.15 eV.", "As the Fermi level rises through the gap, the defect's charge goes from +1 to 0. (+1/0) is shallow: no deeper state of its electron was found, and a hydrogen-like model with a calculated band mass of 0.36 free-electron masses binds it by roughly 0.043 eV. No negative state was found to be stable in the gap (though the crossing (+1/−1) lies only 0.15 eV inside the conduction band).", "Counting from the valence-band top, the study from r²SCAN+rVV10's energies, in the same gap, has (+1/0) shallow, about 0.043 eV from the conduction-band bottom by a hydrogen-like model.", "At a charge of +1, it has 4 Te at 2.65 Å, where Cu had 4 Te at 2.56 Å.", "At a charge of −1 the extra electrons spread widely from each of the search's usual starting structures that settled in PBEsol, whose conduction band lies too low. So three distorted starting structures were relaxed again at a k-point where that band lies 0.23 eV higher. None gave a settled structure with those electrons localised in the gap. A DX centre isn't ruled out."]}, "run_times": {"this_property": ["Our DFT code, r²SCAN single point, 2 runs (8 atoms): 13 s (75 k-points) and 15 s (200 k-points) on 4 vCPUs (Intel Xeon).", "Our DFT code, r²SCAN single point with band energies, 3 runs (8 atoms): from 6 s (75 k-points, bands at 14 k-points) to 10 s (75 k-points, bands at 49 k-points) on 4 vCPUs, summing to 24 s.", "Our DFT code, HSE06 single point with band energies (8 atoms, 75 k-points, bands at 4 k-points): 74 s on 16 vCPUs (AMD EPYC).", "Our DFT code, r²SCAN DFPT Γ-point phonons, permittivity and Born charges with their ground state (8 atoms, 5×5×5 k-mesh, further k-points of its own for the field's response): 60 s on 16 vCPUs (AMD EPYC).", "pydefect, finite-size charge corrections, 11 runs: 2 to 3 s each on 4 vCPUs (AMD EPYC), summing to 23 s.", "Its runs, timed or not, include those on the perfect crystal, and the semilocal search for the defect's structures."]}}